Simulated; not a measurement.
{"formula": "Sr2PdGe2", "space_group": "C2/m", "property": "electric field gradients and quadrupole couplings", "method": {"name": "r²SCAN", "program": "our DFT code", "known_error": "In our tests on 74 crystals, 83 quadrupole couplings of various elements lay typically 10% from the measured ones, and within 25% four times in five, though small ones can be far off."}, "notes": ["The gradients are for atoms at rest. Vzz is the tensor's principal value of largest size. A coupling is the size of eQVzz/h, for the isotope's tabulated quadrupole moment Q (Stone, IAEA, INDC(NDS)-0833, 2021). A site's number counts its element's sites in the structure's order.", "The gradient at Pd is what is left of large parts that cancel. In our repeats of gradients over 0.3 × 10²¹ V/m² that passed our other checks, our DFT code's and VASP's sizes differed by over a quarter at 3 of 36 sites of Pd and 12 of 55 of Pt."], "caution": "Some of these results are doubtful; see the notes after them.", "values": {"sites": {"Sr1": {"Vzz_1e21_V_per_m2": -3.27, "asymmetry": 0.15, "isotope": "87Sr", "quadrupole_coupling_size_MHz": 24.1, "highest_NQR_line_MHz": 4.01}, "Sr2": {"Vzz_1e21_V_per_m2": -1.43, "asymmetry": 0.98, "isotope": "87Sr", "quadrupole_coupling_size_MHz": 10.5, "highest_NQR_line_MHz": 1.61}, "Pd": {"Vzz_1e21_V_per_m2": 13.3, "asymmetry": 0.22, "isotope": "105Pd", "quadrupole_coupling_size_MHz": 212, "highest_NQR_line_MHz": 62.9}, "Ge1": {"Vzz_1e21_V_per_m2": 5.63, "asymmetry": 0.49, "Vzz_axis": "along c", "isotope": "73Ge", "quadrupole_coupling_size_MHz": 26.7, "highest_NQR_line_MHz": 4.36}, "Ge2": {"Vzz_1e21_V_per_m2": 6.05, "asymmetry": 0.52, "Vzz_axis": "towards a neighbouring Ge", "isotope": "73Ge", "quadrupole_coupling_size_MHz": 28.7, "highest_NQR_line_MHz": 4.67}}}, "structure": {"cell": {"a": 11.534, "b": 4.453, "c": 12.025, "beta": 122.94}, "sites": [["Sr", "4i", 0.0605, 0, 0.3483], ["Sr", "4i", 0.2029, 0, 0.1034], ["Pd", "4i", 0.2437, 0, 0.682], ["Ge", "4i", 0.3765, 0, 0.4183], ["Ge", "4i", 0.5047, 0, 0.1104]], "relaxed_in": "r²SCAN", "starting_structure": "a calculated one from the Open Quantum Materials Database"}, "ground_state": {"method": "r²SCAN", "program": "our DFT code", "energy_above_hull_meV_per_atom": 33, "magnetic_order": "none"}, "notes_on_the_results": {"notes": ["By Löwdin's projections, Ge1's p orbital along the axis of Vzz holds 0.99 electrons, and the two across it 0.99 each on average; Ge2's p orbital along the axis of Vzz holds 0.89 electrons, and the two across it 1.08 each on average. These counts move charge from anions to cations, so they compare only between sites with like neighbours, and to about 0.03 electron. In our tests an imbalance of under 0.2 electron followed the gradient poorly.", "At Sr1, Sr2 and Pd, a coarser mesh of k-points may change the gradient by up to a quarter, or by 0.04 × 10²¹ V/m² where it is small.", "Where the asymmetry is near 1, Vzz's sign and axis say little.", "The remaining notes are on the crystal's structure and ground state.", "The crystal's relaxation moved far from the starting structure."]}, "run_times": {"this_property": ["Our DFT code, r²SCAN single point with electric field gradients, 2 runs (10 atoms): 42 s (864 k-points) and 60 s (1,620 k-points) on 16 vCPUs (Intel Xeon).", "Our DFT code, r²SCAN single point (10 atoms, 384 k-points): 25 s on 16 vCPUs (Intel Xeon).", "Together these used 34 vCPU-minutes."]}}